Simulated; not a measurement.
{"formula": "EuSe", "space_group": "Fm-3m", "property": "the optical frequencies, with the atoms that move in each", "method": {"name": "lattice dynamics at Γ, starting from the crystal as relaxed in HSE06+D3", "program": "our DFT code", "run_in": "HSE06+D3", "as_run": ["Our DFT code calculated the vibrations at Γ by perturbation theory in HSE06+D3, for the relaxed crystal, in its magnetic order."], "in_general": "The harmonic frequencies at the zone centre of the primitive cell are calculated in the ground state's own method and magnetic order, for a metal or an insulator. They leave out the longitudinal shift, anharmonicity and the rest of the zone, so they can't show that a crystal is stable. Against 15 or more crystals' measurements, r²SCAN's and HSE06's highest frequency was typically 2 or 3% off, more if soft. Our DFT code gives the force constants, or VASP the forces on displaced atoms, from which our own scripts take them. The scripts impose the crystal's symmetry and the acoustic sum rule, and find the modes."}, "values": {"lowest_optical_vibration_at_Γ_in_cm⁻¹": 135, "highest_vibration_at_Γ_without_the_longitudinal_shift_in_cm⁻¹": 135}, "structure": {"cell": {"a": 6.088}, "sites": [["Eu", "4a", 0, 0, 0], ["Se", "4b", 0.5, 0.5, 0.5]], "relaxed_in": "HSE06+D3", "starting_structure": "a measured one from the Crystallography Open Database"}, "notes_on_the_results": {"notes": ["Our DFT code calculated the vibrations at Γ by perturbation theory in HSE06+D3, for the relaxed crystal, in its magnetic order.", "Optical vibrations at Γ in cm⁻¹: 135 (×3). Its kinetic energy is 66% Se and 34% Eu.", "Each element's frequency in cm⁻¹, if one of its atoms moved in every primitive cell, all in step, with the other atoms held, as a root mean square over sites and directions: Eu 79 and Se 109. The root mean square of all the frequencies at Γ, with the three acoustic ones as zero, is 95 cm⁻¹."]}, "run_times": {"this_calculation": ["Our DFT code, HSE06+D3 DFPT Γ-point phonons with their ground state (2 atoms, 9×9×9 k-mesh, spin-polarised): 3.5 min on 32 vCPUs (Intel Xeon)."]}}